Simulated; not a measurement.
{"formula": "KBa2NpO5", "space_group": "Immm", "property": "band gap", "method": {"name": "HSE06, without phonons or spin–orbit coupling", "program": "dft", "known_error": "We have no test on such magnets, and in our tests on four magnetic dioxides of actinides HSE06 missed the measured gap by 0.3 eV on average."}, "notes": ["Whether the gap is direct is judged in the zone of the magnetic cell, which is 4 times as large as the crystal's primitive cell and folds its bands.", "Spin–orbit coupling, which is left out, splits a partly filled f shell, and may change this gap markedly.", "The remaining notes are on the crystal's structure and ground state.", "A partly filled 5f shell has several states in r²SCAN, and a calculation can end in one that is up to 0.1 eV per atom above the lowest, with another gap and another ranking of the magnetic orders.", "The ground state's moments on neptunium are the spins alone, without the orbital moments that spin–orbit coupling brings. The real moments on neptunium, and their order, may be quite different, or they may vanish.", "r²SCAN puts the filled 5f levels of neptunium too high and the empty ones too low, so the real gap may be much wider than r²SCAN's, as it was by 1.5 to 2 eV in our tests of three dioxides.", "r²SCAN can choose the wrong magnetic order, or give one to a crystal that really has none."], "caution": "Some of these results are doubtful; see the notes after them.", "structure": {"cell": {"a": 4.401, "b": 6.484, "c": 12.344}, "sites": [["K", "2a", 0, 0, 0], ["Ba", "4j", 0.5, 0, 0.2772], ["Np", "2c", 0.5, 0.5, 0], ["O", "2d", 0.5, 0, 0.5], ["O", "8l", 0, 0.2175, 0.371]], "relaxed_in": "r²SCAN", "starting_structure": "a calculated one from the Alexandria database"}, "values": {"band_gap_eV": 2.99, "gap_type": "direct", "least_direct_gap_eV": 2.99, "band_gap_with_spin_orbit_eV": null}, "ground_state": {"method": "r²SCAN", "program": "dft", "energy_above_hull_meV_per_atom": 41, "band_gap_eV": 1.05, "band_gap_with_spin_orbit_eV": 0.8, "magnetic_order": "antiferromagnetic"}, "notes_on_the_results": {"notes": ["HSE06's state is the lower of two that were found with the d or f orbitals filled differently, by 78 meV per atom.", "HSE06 with spin–orbit coupling isn't set up here for magnets. The change that the coupling makes in r²SCAN would leave a gap of 2.74 eV, but what it does to this partly filled shell there needn't hold in HSE06.", "The remaining notes are on the crystal's structure and ground state.", "The ground state's band edges weren't searched for again with spin–orbit coupling, so its gap with that may be too wide."]}, "run_times": {"this_property": ["HSE06 single point with band energies, 2 runs (36 atoms, 15 k-points, bands at 7 k-points, spin-polarised): 20 to 24 min each on 32 vCPUs (Intel Xeon).", "PBEsol+U single point, 2 runs (36 atoms, 9 k-points, spin-polarised): 2.0 to 2.4 min each on 4 vCPUs (Intel Xeon).", "PBEsol+U single point (36 atoms, 9 k-points, spin-polarised): 73 s on 16 vCPUs (Intel Xeon).", "PBEsol+U search for the lowest filling of the orbitals (36 atoms, 9 k-points, spin-polarised, light settings): 14 min on 16 vCPUs (Intel Xeon).", "Together these used 28 vCPU-hours."]}}